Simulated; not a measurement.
{"material": "Hf0.5Zr0.5O2 with V on 6.25% of the cation sites and N on 3.12% of the anion sites, stress-free", "series": ["Hf0.5Zr0.5O2 with 2 X on cation sites and 2 N on anion sites, in a cell of 32 formula units, stress-free: the element X changes", "Hf0.5Zr0.5O2 with n V on cation sites and n N on anion sites, in a cell of 32 formula units, stress-free: the number n changes", "Fluorite oxides with 2 V on cation sites and 2 N on anion sites, in a cell of 32 formula units, stress-free: the host changes"], "method": "Plane-wave PAW DFT in our DFT code, with static nuclei, in a neutral periodic cell of 32 formula units, Hf15Zr15V2O62N2. Structures were searched with the learned potential PET-MAD, which also proposed the steps, and relaxed on r²SCAN+rVV10's forces at the k-point (¼, ¼, ¼). Values in r²SCAN, PBEsol and LDA are each relaxed again in that functional, on its own lattice, and HSE06's are single points on the r²SCAN+rVV10 structures. Energies, gaps and charges are taken on four k-points that include Γ, after a search for lower electronic states, which also tries spin in the main method, and in the others if the gap is narrow. A gap is between the last filled and the first empty level there, a defect's included. The smooth cutoff is centred at 570 eV, or 510 eV in HSE06. The cell's edges are free and its angles held. The polar phase's long axis is a, its polar and spacer layers alternate along b, and its polar axis is c. Space groups are those of the pure oxides. The starting state was tested for a plateau by relaxing its atoms further, towards 0.001 eV/Å, and then its cell if they moved, and any fall of over 0.5 meV per formula unit was kept. The reversed states and any minimum on a route weren't tested so. The cations are in one fixed quasi-random arrangement. Coordinations are Hoppe's effective ones, with their weighted bond lengths. The dopants' and vacancies' sites aren't searched again in the reversed state, so it can differ in energy. Uniform reversal is a climbing elastic band on which the rows of anions along c are held in step, as is the ions' net shift along a and b. The atoms are otherwise free. A barrier is its top over the starting state. That top wasn't tested for a second unstable direction, so a lower way may lie beside it. The polarisation is half the charge that a reversal moves along c, by Berry phases. Those phases, and the images' and the reversed state's energies, are at (¼, ¼, ¼). The steepest slope is the field along c at which the band's own path would run downhill throughout. Nothing is relaxed in a field, so it only estimates the intrinsic coercive field. Real films switch by nuclei and moving walls, at lower fields. The free path holds no atoms, and its barrier depends on the cell's size. It was searched with PET-MAD, on which its way between the saddles rests. The other methods have only the saddle that is highest in the main one.", "known_errors": ["The checks against measurements give mean differences, for r²SCAN+rVV10 unless another method is named. Our marks were set beforehand. A value's is in brackets, and changes between compositions or stresses have to be within 50% of their size, with 80% going the right way.", "The polarisation by the tetragonal route, against spontaneous ones inferred from Y-doped HfO2 films: 12% off on 3 values (mark 20%). This met our marks.", "That polarisation, against √3 times the remanent one of (111) HfO2 films with Ce, Y or Zr: 2.1 times as large on 5 values (mark 20%); the changes are 46% off; 2 of 2 go the right way. This missed our marks. A remanent value counts only the part of a film that is polar and switches.", "The steepest slope of a uniform reversal's energy against its polarisation, on the route where it's least, against the coercive fields along c of (111) HfO2 films with Ce, Y or Zr: 7.7 times as large on 5 values (mark 50%). This missed our marks. Films switch by nuclei and moving walls.", "Barriers have no measured values. Other dopants weren't checked, nor the effects of vacancies or strain.", "VASP's r²SCAN+rVV10 differs by 4% on 22 barriers (of 74 meV per formula unit on average).", "In undoped crystals, on 24 barriers (of 106 meV per formula unit on average), the differences from the RPA are 5% for r²SCAN+rVV10, 7% for r²SCAN, 5% for PBEsol, 9% for LDA and 12% for HSE06.", "The free path is searched twice, the second time harder, and the lower sound one is kept. ", "Our DFT code warns that the Berry phases' mesh is coarse, but 2×2×4 k-points changed 15 polarisations by 0.3% at most.", "Another quasi-random arrangement of the dopants changed 48 uniform barriers by 11% on average, and 37 meV per formula unit at most."], "starting_state": {"r²SCAN+rVV10": {"a_b_c_A": [5.266, 5.02, 5.055], "volume_per_cation_site_A3": 33.41, "by_element": {"V": {"coordination": 3.8, "bond_A": 1.83, "bader_charge_e": 2.19}, "Hf": {"coordination": 6.6, "bond_A": 2.126, "bader_charge_e": 2.73}, "Zr": {"coordination": 6.6, "bond_A": 2.14, "bader_charge_e": 2.69}, "O": {"coordination": 3.3, "bond_A": 2.123, "bader_charge_e": -1.34}, "N": {"coordination": 1.0, "bond_A": 1.64, "bader_charge_e": -1.18}}, "mean_anion_shifts_from_fluorite_A": {"tetragonal_along_a": 0.38, "polar_along_c": 0.267, "antipolar_along_c": 0.277}}, "gap_eV": {"r²SCAN+rVV10": 2.35, "HSE06": 3.72}}, "uniform_reversal": {"by the tetragonal structure": {"motion": "The threefold oxygens go back through their fluorite sites, and the same layers end polar.", "polarisation_uC_per_cm2": {"r²SCAN+rVV10": 49.6, "r²SCAN": 47.1, "PBEsol": 50.4, "LDA": 53.9}, "steepest_slope_as_a_field_there_and_back_MV_per_cm": {"r²SCAN+rVV10": [11.0, 16.0], "r²SCAN": [10.7, 14.7], "PBEsol": [11.1, 15.6], "LDA": [11.6, 16.7]}, "r²SCAN+rVV10": {"tetragonal_minimum": "yes", "anions'_mean_travel_against_the_cations_A": 0.53, "effective_charge_of_an_anion_over_that_travel_e": -1.95, "images": {"charge_switched_uC_per_cm2": [0.0, 7.3, 14.4, 21.1, 26.2, 38.4, 48.9, 59.8, 68.2, 75.6, 85.7, 93.6, 99.1], "largest_force_left_eV_per_A": 0.05}}, "top": {"r²SCAN+rVV10": {"a_b_c_A": [5.258, 5.062, 5.057], "volume_per_cation_site_A3": 33.64, "by_element": {"V": {"coordination": 3.7, "bond_A": 1.792, "bader_charge_e": 2.21}, "Hf": {"coordination": 6.2, "bond_A": 2.116, "bader_charge_e": 2.73}, "Zr": {"coordination": 6.2, "bond_A": 2.129, "bader_charge_e": 2.69}, "O": {"coordination": 3.0, "bond_A": 2.104, "bader_charge_e": -1.34}, "N": {"coordination": 1.1, "bond_A": 1.691, "bader_charge_e": -1.3}}, "mean_anion_shifts_from_fluorite_A": {"tetragonal_along_a": 0.348, "polar_along_c": -0.13, "antipolar_along_c": -0.117}}, "gap_eV": {"r²SCAN+rVV10": 2.39, "HSE06": 3.51}}}, "with the layers changing roles": {"motion": "The spacer layers turn polar as the polar ones turn into spacers. Halfway is the Pbcn structure, or the tetragonal one where the antipolar shift vanishes.", "HSE06_along_the_band": {"about": "The r²SCAN+rVV10 top is image 8, where the start is 0. HSE06 was run on each inner image whose r²SCAN+rVV10 energy over the start is positive and exceeds 80% of HSE06's at that top, and its highest counts as its top. Its own path wasn't relaxed."}, "another_way": "In r²SCAN+rVV10 this band keeps an antipolar shift halfway, as the Pbcn structure does. A second band to the same state, begun by the tetragonal structure, has a barrier of 45.5 meV per formula unit. So this route's other values aren't for the lowest way to that state. It's also under the other routes' barriers to reversal.", "polarisation_uC_per_cm2": {"r²SCAN+rVV10": 46.9, "r²SCAN": 43.8, "PBEsol": 48.1, "LDA": 52.2}, "steepest_slope_as_a_field_there_and_back_MV_per_cm": {"r²SCAN+rVV10": [11.8, 10.4], "r²SCAN": [9.8, 7.5], "PBEsol": [11.8, 10.7]}, "no_field": "In LDA the band takes another way, or is too irregular for one.", "antipolar_shift_near_halfway_A": {"r²SCAN+rVV10": 0.35, "r²SCAN": 0.35, "PBEsol": 0.36, "LDA": 0.05}, "r²SCAN+rVV10": {"anions'_mean_travel_against_the_cations_A": 0.503, "effective_charge_of_an_anion_over_that_travel_e": -1.95, "images": {"charge_switched_uC_per_cm2": [0.0, 9.2, 19.2, 29.0, 38.9, 42.9, 45.9, 49.6, 57.6, 64.8, 73.6, 83.9, 93.9], "largest_force_left_eV_per_A": 0.03}}, "top": {"r²SCAN+rVV10": {"a_b_c_A": [5.528, 4.992, 5.114], "volume_per_cation_site_A3": 35.27, "by_element": {"V": {"coordination": 4.2, "bond_A": 1.83, "bader_charge_e": 2.24}, "Hf": {"coordination": 5.7, "bond_A": 2.081, "bader_charge_e": 2.73}, "Zr": {"coordination": 5.7, "bond_A": 2.097, "bader_charge_e": 2.69}, "O": {"coordination": 2.8, "bond_A": 2.077, "bader_charge_e": -1.34}, "N": {"coordination": 1.0, "bond_A": 1.674, "bader_charge_e": -1.27}}, "mean_anion_shifts_from_fluorite_A": {"tetragonal_along_a": 0.497, "polar_along_c": -0.047, "antipolar_along_c": 0.309}}, "gap_eV": {"r²SCAN+rVV10": 2.7, "HSE06": 4.0}}}, "across the cation planes": {"motion": "The threefold oxygens go on through a plane of cations, by the Pbcm structure. That moves charge the opposite way to the other two routes.", "polarisation_uC_per_cm2": {"r²SCAN+rVV10": 71.7, "r²SCAN": 73.9, "PBEsol": 71.3, "LDA": 68.3}, "steepest_slope_as_a_field_there_and_back_MV_per_cm": {"r²SCAN+rVV10": [14.5, 14.5], "r²SCAN": [15.1, 15.1], "PBEsol": [15.2, 15.3], "LDA": [15.9, 16.3]}, "r²SCAN+rVV10": {"anions'_mean_travel_against_the_cations_A": 0.73, "effective_charge_of_an_anion_over_that_travel_e": -2.05, "images": {"charge_switched_uC_per_cm2": [0.0, 8.2, 20.0, 34.2, 51.7, 71.6, 92.5, 110.2, 124.2, 135.2, 143.4], "largest_force_left_eV_per_A": 0.06}}, "top": {"r²SCAN+rVV10": {"a_b_c_A": [5.256, 4.953, 4.989], "volume_per_cation_site_A3": 32.47, "by_element": {"V": {"coordination": 3.4, "bond_A": 1.81, "bader_charge_e": 2.15}, "Hf": {"coordination": 6.2, "bond_A": 2.113, "bader_charge_e": 2.71}, "Zr": {"coordination": 6.3, "bond_A": 2.133, "bader_charge_e": 2.68}, "O": {"coordination": 3.1, "bond_A": 2.104, "bader_charge_e": -1.34}, "N": {"coordination": 1.0, "bond_A": 1.622, "bader_charge_e": -1.13}}, "mean_anion_shifts_from_fluorite_A": {"tetragonal_along_a": 0.367, "polar_along_c": 0.624, "antipolar_along_c": 0.624}}, "gap_eV": {"r²SCAN+rVV10": 2.51, "HSE06": 3.78}}}}, "easiest_uniform_route": {"r²SCAN+rVV10": "with the layers changing roles", "r²SCAN": "with the layers changing roles", "note": "r²SCAN+rVV10 counts the second band with the layers changing roles. The other methods have only the first bands."}, "r²SCAN+rVV10_structure_at_the_top_by_the_tetragonal_structure": {"cell_A": [[10.516, 0.0, 0.0], [0.0, 10.123, 0.0], [0.0, 0.0, 10.113]], "fractional_positions": {"V": "0.9984 0.9903 0.0164; 0.2646 0.4971 0.2767", "Hf": "0.9910 0.0095 0.5264; 0.0089 0.2429 0.7805; 0.9872 0.5062 0.5256; 0.0027 0.7504 0.2737; 0.2398 0.2529 0.5286; 0.2336 0.7446 0.5206; 0.5136 0.2501 0.2833; 0.5027 0.2530 0.7758; 0.4959 0.5125 0.0265; 0.4894 0.5071 0.5266; 0.5125 0.7472 0.2792; 0.7579 0.0158 0.7792; 0.7299 0.2480 0.0210; 0.7398 0.2436 0.5261; 0.7394 0.7509 0.0226", "Zr": "0.0003 0.2381 0.2612; 0.9926 0.4952 0.0229; 0.0137 0.7463 0.7819; 0.2601 0.0113 0.2794; 0.2570 0.0024 0.7771; 0.2487 0.2532 0.0354; 0.2539 0.5027 0.7807; 0.2494 0.7439 0.0322; 0.4897 0.0078 0.0289; 0.4869 0.0064 0.5293; 0.5048 0.7488 0.7714; 0.7589 0.9944 0.2716; 0.7633 0.5009 0.2743; 0.7593 0.5105 0.7732; 0.7447 0.7512 0.5299", "O": "0.1535 0.1268 0.1558; 0.1022 0.1318 0.4021; 0.1428 0.1216 0.6521; 0.0946 0.1026 0.9075; 0.0859 0.3575 0.1236; 0.1760 0.3861 0.3753; 0.0824 0.3616 0.6255; 0.1603 0.3528 0.8782; 0.1635 0.6227 0.1762; 0.0876 0.6402 0.4184; 0.1432 0.6199 0.6580; 0.1089 0.6149 0.9116; 0.0801 0.8653 0.1106; 0.1621 0.8672 0.3694; 0.0817 0.8627 0.6247; 0.1728 0.8486 0.8683; 0.4006 0.1467 0.1536; 0.3535 0.1376 0.4069; 0.3907 0.1385 0.6548; 0.3484 0.1332 0.9049; 0.4162 0.3872 0.3866; 0.3357 0.3916 0.6356; 0.4082 0.3865 0.8917; 0.4121 0.6623 0.1311; 0.3463 0.6287 0.3850; 0.3898 0.6406 0.6401; 0.3560 0.6329 0.8948; 0.3290 0.9073 0.1198; 0.4151 0.8905 0.3748; 0.3295 0.8950 0.6216; 0.4180 0.8943 0.8748; 0.6493 0.1181 0.1490; 0.6031 0.1142 0.4011; 0.6415 0.1186 0.6513; 0.5990 0.1236 0.8982; 0.5820 0.3627 0.1266; 0.6716 0.3530 0.3710; 0.5805 0.3586 0.6223; 0.6590 0.3692 0.8756; 0.6533 0.6143 0.1417; 0.6002 0.6084 0.3924; 0.6416 0.6180 0.6439; 0.6051 0.6227 0.8937; 0.5895 0.8667 0.1304; 0.6645 0.8554 0.3770; 0.5827 0.8604 0.6235; 0.6672 0.8683 0.8764; 0.9064 0.1003 0.1348; 0.8514 0.1364 0.3918; 0.8934 0.1432 0.6452; 0.8474 0.1603 0.8878; 0.8403 0.3698 0.1267; 0.9262 0.3947 0.3684; 0.8252 0.4024 0.6120; 0.9173 0.4046 0.8597; 0.9084 0.6129 0.1577; 0.8477 0.6353 0.4002; 0.8940 0.6408 0.6526; 0.8574 0.6438 0.9023; 0.8401 0.8562 0.1508; 0.9146 0.8932 0.3837; 0.8329 0.9020 0.6300", "N": "0.3303 0.4177 0.1473; 0.9198 0.9100 0.8965"}}, "notes_on_the_results": {"doubts": ["In LDA the band with the layers changing roles settled on another way than in r²SCAN+rVV10, so its top (47.1 meV per formula unit) isn't counted as this route's barrier."]}, "run_times": ["tighter r²SCAN+rVV10 relaxations of the phases in our DFT code, 15 runs (96 atoms): 62 to 201 s each on 8 vCPUs (AMD EPYC, Intel Xeon).", "one route's r²SCAN+rVV10 relaxations and elastic bands in our DFT code, with starts and steps from PET-MAD, 4 runs (96 atoms): 689 to 3,159 s each on 8 vCPUs (AMD EPYC, Intel Xeon).", "a search for paths with PET-MAD, and its r²SCAN+rVV10 saddles in our DFT code, 2 runs (96 atoms): 1,522 to 1,774 s each on 16 vCPUs (AMD EPYC, Intel Xeon).", "r²SCAN+rVV10 single points in our DFT code, with a search for lower electronic states and Bader charges (96 atoms): 4,134 s on 8 vCPUs (AMD EPYC).", "the phases, bands and saddle relaxed again in r²SCAN, in our DFT code, with steps from PET-MAD (96 atoms): 3,442 s on 8 vCPUs (Intel Xeon).", "tighter r²SCAN relaxations of the phases in our DFT code (96 atoms): 951 s on 8 vCPUs (Intel Xeon).", "r²SCAN single points in our DFT code, with a search for lower electronic states (96 atoms): 1,257 s on 8 vCPUs (AMD EPYC).", "the phases, bands and saddle relaxed again in PBEsol, in our DFT code, with steps from PET-MAD (96 atoms): 2,602 s on 8 vCPUs (Intel Xeon).", "tighter PBEsol relaxations of the phases in our DFT code (96 atoms): 408 s on 8 vCPUs (Intel Xeon).", "PBEsol single points in our DFT code, with a search for lower electronic states (96 atoms): 190 s on 8 vCPUs (AMD EPYC).", "the phases, bands and saddle relaxed again in LDA, in our DFT code, with steps from PET-MAD (96 atoms): 9,307 s on 8 vCPUs (Intel Xeon).", "tighter LDA relaxations of the phases in our DFT code (96 atoms): 178 s on 8 vCPUs (AMD EPYC).", "LDA single points in our DFT code, with a search for lower electronic states (96 atoms): 350 s on 8 vCPUs (Intel Xeon).", "HSE06 single points in our DFT code, with a search for lower electronic states (96 atoms): 2,623 s on 16 vCPUs (Intel Xeon).", "r²SCAN+rVV10 single points in our DFT code, with a search for lower electronic states and Berry phases (96 atoms): 4,664 s on 8 vCPUs (Intel Xeon).", "r²SCAN single points in our DFT code, with a search for lower electronic states and Berry phases (96 atoms): 4,301 s on 8 vCPUs (Intel Xeon).", "PBEsol single points in our DFT code, with a search for lower electronic states and Berry phases (96 atoms): 667 s on 8 vCPUs (AMD EPYC).", "LDA single points in our DFT code, with a search for lower electronic states and Berry phases (96 atoms): 1,071 s on 8 vCPUs (Intel Xeon).", "r²SCAN+rVV10 single points in our DFT code, with a search for lower electronic states, 3 runs (96 atoms): 239 to 731 s each on 8 vCPUs (AMD EPYC, Intel Xeon).", "HSE06 single points in our DFT code, with a search for lower electronic states (96 atoms): 94 s on one H100."]}